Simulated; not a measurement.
{"formula": "Na3Tl3CrBr8", "space_group": "C2/m", "property": "electric field gradients and quadrupole couplings", "method": {"name": "r²SCAN+U+rVV10 (U = 1 eV on Cr)", "program": "dft", "known_error": "In our tests on 74 crystals, none a known magnet or with a U, 83 quadrupole couplings lay typically 10% from the measured ones, but small ones can be far off, and in four salts with nearly degenerate d orbitals Fe's Mössbauer splittings were mostly 1.6 to 3 times too large."}, "notes": ["The gradients are for atoms at rest. Vzz is the tensor's principal value of largest size. A coupling is the size of eQVzz/h, for the isotope's tabulated quadrupole moment Q (Stone, IAEA, INDC(NDS)-0833, 2021). A site's number counts its element's sites in the structure's order.", "Spin–orbit coupling is left out, which can move the gradients at and beside Tl. In our tests it moved some heavy elements' by next to nothing, and Bi's in Bi₂Se₃ by over half.", "We haven't compared a gradient at Tl1 and Tl2 with measurement, so the known error doesn't cover it.", "The gradients are those of the magnetic state, whose order, uneven filling of the orbitals or slight distortion can give a site a gradient or an asymmetry that the structure's symmetry forbids. Where it makes a site's atoms differ, the largest is given. An NQR line leaves out the hyperfine field of that order, which would split it.", "The remaining notes are on the crystal's structure and ground state.", "In our tests on five chlorides and bromides, the gap in r²SCAN with a U was up to 1.5 eV too narrow.", "r²SCAN+U+rVV10 can choose the wrong magnetic order, or give one to a crystal that really has none.", "With a U, an order of the d orbitals can distort a crystal far more than it really does."], "caution": "Some of these results are doubtful; see the notes after them.", "values": {"sites": {"Na1": {"Vzz_1e21_V_per_m2": 0.4, "asymmetry": 0.16, "isotope": "23Na", "quadrupole_coupling_size_MHz": 0.998, "highest_NQR_line_MHz": 0.501}, "Na2": {"Vzz_1e21_V_per_m2": 0.34, "asymmetry": 0.58, "isotope": "23Na", "quadrupole_coupling_size_MHz": 0.85, "highest_NQR_line_MHz": 0.448}, "Tl1": {"Vzz_1e21_V_per_m2": -8.75, "asymmetry": 0.85}, "Tl2": {"Vzz_1e21_V_per_m2": -8.31, "asymmetry": 0.53}, "Cr": {"Vzz_1e21_V_per_m2": -7.41, "asymmetry": 0.02, "isotope": "53Cr", "quadrupole_coupling_size_MHz": 26.9, "highest_NQR_line_MHz": 13.4}, "Br1": {"Vzz_1e21_V_per_m2": 3.49, "asymmetry": 0.55, "Vzz_axis": "at 60° to its shortest bond (to Na)", "isotope": "79Br", "quadrupole_coupling_size_MHz": 26.1, "highest_NQR_line_MHz": 13.7}, "Br2": {"Vzz_1e21_V_per_m2": 2.1, "asymmetry": 0.89, "Vzz_axis": "at 47° to its shortest bond (to Na)", "isotope": "79Br", "quadrupole_coupling_size_MHz": 15.7, "highest_NQR_line_MHz": 8.8}, "Br3": {"Vzz_1e21_V_per_m2": 11.9, "asymmetry": 0.27, "Vzz_axis": "towards a neighbouring Cr", "isotope": "79Br", "quadrupole_coupling_size_MHz": 88.7, "highest_NQR_line_MHz": 44.9}}}, "structure": {"cell": {"a": 14.684, "b": 8.366, "c": 9.099, "beta": 122.65}, "sites": [["Na", "2a", 0, 0, 0], ["Na", "4e", 0.25, 0.25, 0], ["Tl", "2d", 0, 0.5, 0.5], ["Tl", "4f", 0.25, 0.25, 0.5], ["Cr", "2b", 0, 0.5, 0], ["Br", "4i", 0.2375, 0, 0.2132], ["Br", "4i", 0.2559, 0, 0.7799], ["Br", "8j", 0.0101, 0.2789, 0.8092]], "relaxed_in": "r²SCAN+U+rVV10 (U = 1 eV on Cr)", "starting_structure": "a calculated one from the Alexandria database"}, "ground_state": {"method": "r²SCAN+U+rVV10", "program": "dft", "energy_above_hull_meV_per_atom": 45, "magnetic_order": "ferromagnetic", "kind_of_order_is_decided_in_this_method": false}, "notes_on_the_results": {"notes": ["By Löwdin's projections, Br1's p orbital along the axis of Vzz holds 1.82 electrons, and the two across it 1.86 each on average; Br2's p orbital along the axis of Vzz holds 1.83 electrons, and the two across it 1.88 each on average; Br3's p orbital along the axis of Vzz holds 1.78 electrons, and the two across it 1.86 each on average. These counts move charge from anions to cations, so they compare only between sites with like neighbours, and to about 0.03 electron. In our tests an imbalance of under 0.2 electron followed the gradient poorly.", "Where the asymmetry is near 1, Vzz's sign and axis say little.", "The remaining notes are on the crystal's structure and ground state.", "The crystal's relaxation began in space group R-3m with 15 atoms in the primitive cell, and didn't keep that symmetry.", "The magnetic order is undecided, since the lowest states are too close to rank with confidence. The spins lie 8.4 Å or more apart and hardly couple, so they would be paramagnetic at all but the lowest temperatures.", "The gap depends on the order: in r²SCAN+U+rVV10 and on the same k-points, another state, with opposed spins and no net moment, has a gap that is 0.09 eV wider.", "The electrons with a U may settle in several states, and this is the lowest that a search found in this cell."]}, "run_times": {"this_property": ["r²SCAN+U+rVV10 single point with electric field gradients (15 atoms, 100 k-points, spin-polarised): 53 s on 16 vCPUs (Intel Xeon).", "r²SCAN+U+rVV10 single point (15 atoms, 100 k-points, spin-polarised): 58 s on 16 vCPUs (Intel Xeon).", "Together these used 30 vCPU-minutes."]}}